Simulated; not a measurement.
{"formula": "CaIrO4", "space_group": "Pc", "property": "effective masses", "method": {"name": "HSE06 without spin–orbit coupling or phonons, as the bare bands' conductivity masses, averaged over each edge's carriers at 300 K", "program": "dft"}, "notes": ["Holes at 300 K, from the DFT code's levels in HSE06, without spin–orbit coupling, which isn't set up here for magnets. The sums are on a k-mesh of 1,280 points, which is filled where there are carriers. HSE06's levels were found at 490 distinct points, and give a gap of 1.02 eV.", "The remaining notes are on the crystal's structure and ground state.", "The ground state's two gaps alone don't show whether spin–orbit coupling has inverted the bands.", "The magnetic orders were compared without spin–orbit coupling, which is strong on Ir, and can change which is lowest.", "r²SCAN can choose the wrong magnetic order, or give one to a crystal that really has none."], "caution": "Some of these results are doubtful; see the notes after them.", "values": {"electron_mass_mₑ": 1.8, "electron_mass_in_the_lightest_direction_mₑ": 0.85, "electron_mass_in_the_heaviest_direction_mₑ": 12, "electron_density_of_states_mass_mₑ": 2.2, "effective_density_of_conduction_states_at_300_K_per_cm3": 7.9e+19, "hole_mass_mₑ": 4.4, "hole_mass_in_the_lightest_direction_mₑ": 2.8, "hole_mass_in_the_heaviest_direction_mₑ": 27, "hole_density_of_states_mass_mₑ": 8.1, "effective_density_of_valence_states_at_300_K_per_cm3": 5.8e+20}, "structure": {"cell": {"a": 5.674, "b": 4.935, "c": 5.381, "beta": 102.94}, "sites": [["Ca", "2a", 0, 0.2153, 0], ["Ir", "2a", 0.4488, 0.2547, 0.5345], ["O", "2a", 0.1316, 0.3779, 0.4181], ["O", "2a", 0.3178, 0.0447, 0.7873], ["O", "2a", 0.5641, 0.4627, 0.2792], ["O", "2a", 0.745, 0.0834, 0.6249]], "relaxed_in": "r²SCAN", "starting_structure": "a calculated one from the Alexandria database"}, "ground_state": {"method": "r²SCAN", "program": "dft", "energy_above_hull_meV_per_atom": 57, "magnetic_order": "antiferromagnetic"}, "notes_on_the_results": {"notes": ["Electrons at 300 K, from the DFT code's levels in HSE06, without spin–orbit coupling, which isn't set up here for magnets. The sums are on a k-mesh of 2,560 points, which is filled where there are carriers. HSE06's levels were found at 394 distinct points, and give a gap of 1.02 eV.", "Over all their valleys, the conductivity mass is 0.85 mₑ along c, 2.27 along b and 12.1 normal to the bc plane, with a harmonic mean of 1.76. The density-of-states mass is 2.15 mₑ, and so the complexity factor is 1.4, which is that mass over the conductivity mass's harmonic mean in all three directions, both unrounded, to the power 3/2. Among the calculated states within 0.1 eV of the edge, the next band of its spin lies at least 0.63 eV higher at the same wavevector.", "The magnetic cell is twice as large as the crystal's primitive cell. That folds the bands, so the next band can be the same one, brought from another wavevector.", "In these bands the largest site moment is 0.98 μB, against r²SCAN's 0.80 μB. The masses are averaged over any magnetic domains, with the moments held in their order, which a real crystal may have lost at 300 K.", "Over all their valleys, the conductivity mass is 2.78 mₑ at 4° from a, 3.52 at 4° from the normal to the ab plane and 26.8 along b, with a harmonic mean of 4.40. The density-of-states mass is 8.14 mₑ, and so the complexity factor is 2.5, which is that mass over the conductivity mass's harmonic mean in all three directions, both unrounded, to the power 3/2. Among the calculated states within 0.1 eV of the edge, the next band of its spin lies at least 0.05 eV lower at the same wavevector.", "Spin–orbit coupling, which is left out, takes much of r²SCAN's gap, so the real masses may be far from these, and even several times lighter.", "HSE06 can hold up moments and open a false gap in a compound of a 4d or 5d metal that is really a metal, as many ruthenates and molybdates are.", "Real carriers in bands so narrow often hop as small polarons, which are left out.", "The remaining notes are on the crystal's structure and ground state.", "The crystal's relaxation began in space group P2_1/c with 12 atoms in the primitive cell, and didn't keep that symmetry.", "Without a U, the gap in r²SCAN of a compound with moments on an open d shell can be several times too narrow."], "on_the_method": {"known_error": "We have no test on magnets or on bands so narrow, and in our tests on 15 crystals without moments and with gaps over 1 eV, HSE06's electron masses were typically 10% from the measured ones, while holes' are less sure."}}, "run_times": {"this_property": ["HSE06 single point with band energies, 100 runs (24 atoms, 36 k-points, spin-polarised): from 4.2 min (bands at 1 k-point) to 15 min (bands at 10 k-points) on 16 vCPUs, summing to 15 h."]}}